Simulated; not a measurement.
{"formula": "K4Er(P3O9)2Cl·3H2O", "space_group": "P6_3/m", "property": "refractive index and optical absorption", "method": {"name": "r²SCAN by independent particles, moved to HSE06's gap, without excitons, local fields, phonons or spin–orbit coupling", "program": "our DFT code", "known_error": "We have no test with 4f electrons held in the core, and in our tests on 54 other crystals with direct gaps over 1.2 eV, it missed the refractive index measured below the gap by 3% on average."}, "notes": ["The 4f electrons of Er are held in the core, so every transition from or to them is missing, and the real crystal can absorb light below these onsets.", "The onsets share the error of HSE06's gap. In our tests on 19 crystals other than halides to which it gave over 6 eV, HSE06 missed the measured gap, mostly an edge of absorption, by 0.65 eV on average, and was usually too narrow.", "The remaining notes are on the crystal's structure and ground state.", "Er is calculated as trivalent, with its 4f electrons held in the core, so their moment and levels are left out. Its PAW file is pslibrary's, regenerated with an added f projector that was set by agreement with VASP.", "The gap in r²SCAN is usually too narrow, but the 4f levels that are left out, above all Pr's and Tb's, can really lie inside a wide gap, and make the real one narrower still."], "values": {"refractive_index_at_long_wavelengths": 1.56, "electronic_permittivity": 2.44, "refractive_index_at_589_nm": 1.57, "refractive_index_at_589_nm_by_polarisation": {"across c": 1.56, "along c": 1.6}, "birefringence_at_long_wavelengths": 0.031, "birefringence_at_589_nm": 0.032, "abbe_number": 75, "onset_of_direct_absorption_at_1_per_μm_eV": 6.99, "onset_above_band_gap_eV": 0.5, "onset_of_direct_absorption_at_10_per_μm_eV": 8.86, "direct_absorption_at_589_nm_per_μm": 0, "efficiency_of_an_ideal_solar_cell_0.5_μm_thick_by_direct_absorption_percent": 0.0}, "structure": {"cell": {"a": 9.869, "c": 12.129}, "sites": [["K", "2b", 0, 0, 0], ["K", "6h", 0.3273, 0.0506, 0.25], ["Er", "2c", "1/3", "2/3", 0.25], ["H", "12i", 0.0233, 0.6343, 0.1857], ["P", "12i", 0.197, 0.481, 0.5086], ["O", "6h", 0.0554, 0.5978, 0.25], ["O", "12i", 0.0954, 0.3406, 0.5748], ["O", "12i", 0.1713, 0.6237, 0.5493], ["O", "12i", 0.1922, 0.4771, 0.1145], ["Cl", "2a", 0, 0, 0.25]], "relaxed_in": "r²SCAN", "starting_structure": "a calculated one from the Materials Project"}, "ground_state": {"method": "r²SCAN", "program": "our DFT code", "energy_above_hull_meV_per_atom": 23, "magnetic_order_without_4f_moments": "none"}, "notes_on_the_results": {"notes": ["Every transition is moved up by 0.89 eV, which makes the least direct gap 6.49 eV, as in HSE06. That is also its band gap.", "The transition across r²SCAN's least direct gap, at Γ, is weak: its Kane energy 2|p|²/m is 0.15 eV, as a mean over polarisations (0.00 across c and 0.46 along c). The first transition at that point whose mean Kane energy is 1 eV or more lies 1.72 eV higher.", "Direct absorption that is under 1 per μm, but can still matter in a thick piece, begins at the least direct gap of 6.49 eV.", "Some polarisation reaches 1 per μm at 6.81 eV, and at 7.95 eV all of them do, a spread of 1.14 eV. By axis, it is first reached at 6.81 eV across c and 7.95 eV along c. In between, the strongest absorption falls back to 1.1 per μm, at 7.36 eV.", "Up to 13 eV, the mean ε₂, smoothed by 0.1 eV, has peaks of 3.3 at 10.0 eV and 2.9 at 12.5 eV."]}, "run_times": {"this_property": ["Our DFT code, HSE06 single point with band energies (78 atoms, 2×2×2 k-mesh, bands at 2 k-points): 5.1 min on 32 vCPUs (AMD EPYC).", "Our DFT code, r²SCAN single point with independent-particle optics (78 atoms, 3×3×3 k-mesh, 463 bands, k·p interpolation between the k-points): 84 s on 16 vCPUs (AMD EPYC).", "Our DFT code, r²SCAN single point with independent-particle optics (78 atoms, 3×3×3 k-mesh, 1 k-point for the optics, 164 empty bands): 49 s on 16 vCPUs (AMD EPYC).", "Together these used 3.3 vCPU-hours."]}}